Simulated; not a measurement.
{"formula": "Rh2MnGa", "space_group": "Fm-3m", "property": "relaxed structure and formation energy", "method": {"name": "r²SCAN", "program": "dft", "known_error": "On magnetic metals in our tests, it missed measured formation enthalpies by 0.08 eV per atom and volumes by 2% on average. Its competing phases and elements may have used any of our builds. Put on one zero, their energies agreed within 0.13 meV per atom in nine of ten, but about one magnetic run in fifty ended in another state."}, "notes": ["The hull is built from a list of measured and predicted phases of these elements, in the same method. Most of those were relaxed by a learned potential and then loosely by DFT, which in a few left the potential's cell as it was.", "In our tests the cohesive energies of 22 transition metals missed by 0.4 eV per atom on average, and a compound carries its elements' errors in proportion.", "The states at the Fermi level are averaged over about 0.1 eV.", "Our list of phases has no other structure of this formula, so none was compared.", "The relaxed crystal is itself among the listed phases, one from the Materials Project.", "r²SCAN can give a metal moments that are too large, or that the real one lacks, and can choose the wrong order."], "caution": "Some of these results are doubtful; see the notes after them.", "values": {"formation_energy_eV_per_atom": -0.687, "energy_above_hull_meV_per_atom": 0, "cohesive_energy_eV_per_atom": 4.92, "band_gap_eV": 0.0, "states_at_fermi_level_per_eV_per_atom": 0.32, "unenhanced_sommerfeld_coefficient_mJ_per_K2_per_mol_of_atoms": 0.76, "density_g_per_cm3": 10.03, "volume_Å3_per_atom": 13.67, "magnetic_order": "antiferromagnetic", "kind_of_order_is_decided_in_this_method": true, "net_moment_μB_per_formula_unit": 0.0, "dimensions_of_bonding": 3, "is_polar": false, "nearest_neighbours_Å": {"Rh–Ga": 2.61, "Rh–Mn": 2.61}, "neighbours": {"Rh": "4 Mn at 2.61 Å, 4 Ga at 2.61 Å and 6 Rh at 3.01 Å", "Mn": "8 Rh at 2.61 Å and 6 Ga at 3.01 Å", "Ga": "8 Rh at 2.61 Å and 6 Mn at 3.01 Å"}, "lowest_mixture_of_other_formulas": [{"formula": "MnRh3Ga2", "space_group": "P-3m1", "share_of_atoms": 0.75, "formation_energy_eV_per_atom": -0.729, "structure_is_by_analogy": true}, {"formula": "MnRh", "space_group": "Pm-3m", "share_of_atoms": 0.25, "formation_energy_eV_per_atom": -0.42, "structure_is_from": "the Materials Project"}], "energy_above_that_mixture_meV_per_atom": -35}, "structure": {"cell": {"a": 6.025}, "sites": [["Rh", "8c", 0.25, 0.25, 0.25], ["Mn", "4a", 0, 0, 0], ["Ga", "4b", 0.5, 0.5, 0.5]], "relaxed_in": "r²SCAN", "before_relaxation": {"source": "a calculated one from the Open Quantum Materials Database", "space_group": "Fm-3m", "cell": {"a": 6.053}, "sites": [["Rh", "8c", 0.25, 0.25, 0.25], ["Mn", "4a", 0, 0, 0], ["Ga", "4b", 0.5, 0.5, 0.5]]}}, "notes_on_the_results": {"notes": ["A learned potential took the first steps in at least one of the crystal's relaxations, and DFT finished the one that gave this structure. The crystal may be unstable against a distortion of lower symmetry.", "The formation energy is relative to fcc Rh, antiferromagnetic δ-Mn (lower in r²SCAN than its usual form) and α-Ga.", "In its magnetic order, a distortion shifts atoms by up to 0.02 Å, which is averaged out in the structure that is given.", "The search for the ground state also went on from the structure and moments of another calculation of this crystal, which had ended lower than its usual starts, and whose times aren't counted here. That calculation began from its own structure, in space group Fm-3m, which may have been a measured one."]}, "run_times": {"relaxation_and_ground_state": ["The learned potential PET-OMat, first guess at the structure, which DFT may not use (4 atoms): 8 s on 4 vCPUs (AMD EPYC).", "r²SCAN single point, 7 runs (spin-polarised): from 6 s (4 atoms, 6×6×6 k-mesh) to 23 s (16 atoms, 128 k-points, light settings) on 4 vCPUs (AMD EPYC), summing to 71 s.", "r²SCAN single point (8 atoms, 2,048 k-points, spin-polarised): 16 s on 16 vCPUs (AMD EPYC).", "r²SCAN relaxation (4 atoms, 9×9×9 k-mesh, spin-polarised, 4 steps): 8 s on 4 vCPUs (AMD EPYC).", "r²SCAN relaxation, 2 runs (spin-polarised): 9 s (4 atoms, 16×16×16 k-mesh, 4 steps) and 11 s (8 atoms, 392 k-points, 5 steps) on 16 vCPUs (AMD EPYC).", "r²SCAN single point, 3 runs (16 atoms, 432 k-points, spin-polarised): 38 to 57 s each on 4 vCPUs (Intel Xeon), summing to 2.3 min.", "r²SCAN relaxation, 2 runs (16 atoms, 196 k-points, spin-polarised): 39 s (2 steps) and 3.0 min (5 steps) on 4 vCPUs (Intel Xeon).", "r²SCAN single point with band energies (16 atoms, 432 k-points, bands at 111 k-points, spin-polarised): 1.9 min on 4 vCPUs (Intel Xeon).", "Together these used 47 vCPU-minutes."]}}